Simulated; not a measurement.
{"pair": "Ga–Hf", "atomic_numbers": [31, 72], "series": ["Short-range repulsion between Ga and another atom", "Short-range repulsion between Hf and another atom"], "about": "The energy of two neutral atoms as they're pushed together, over that of the separate atoms in the same method. It sets how an ion scatters and slows in plasma etching, sputtering and implantation. Each value is that of the lowest electronic state found with the nuclei at rest. A real collision can be too fast to stay in that state, and can eject electrons, and in a solid the neighbours change the last few eV.", "method": "All-electron calculations in PySCF, spin-unrestricted, with scalar relativity (spin-free X2C), Gaussian nuclei, density fitting and no spin–orbit coupling. The basis is Dyall's uncontracted all-electron triple-zeta one, to which we added even-tempered diffuse functions, and d and f functions in its gaps. It has no counterpoise correction. Of the functionals, r²SCAN is the main one, and only ωB97M-V has a term for dispersion.", "search": "At each distance r²SCAN searched the spins and the numbers of filled σ, π, δ and φ orbitals, in the like double-zeta basis, with real orbitals and the symmetry C2v. It moved one electron at a time, tried the neighbouring distances' configurations and orbitals, and tried opposite spins on the two atoms. The other methods ranked up to twelve of its configurations within 2 eV of its lowest, in that basis. Its own lowest few and each of theirs were then run in the triple-zeta basis, where each method gives its lowest. They all start from r²SCAN's orbitals, so they can miss a state that it puts higher or lacks, as where Hartree–Fock would part the two spins further, or slide into another of the same symmetry. No solution's stability was tested, so one may be a saddle point, and too high. For each free atom, up to eight within 2 eV were run in every method. A d-block atom was also run from every high-spin filling of its s and d orbitals, and of their hybrids. Under about 100 eV, Hartree–Fock then made a like search of its own for the pair, and gives the lower of its two results. MP2 and CCSD(T) weren't run on that search's states.", "correlated_methods": "CCSD(T) is unrestricted MP2 in the triple-zeta basis, plus the difference between CCSD(T) and MP2 in the double-zeta one, without its highest empty orbitals. For the pair it's the lowest over the configurations that are lowest in r²SCAN, ωB97M-V or MP2. A run with an amplitude over 0.6 has broken down, and isn't counted, for the pair or for an atom. CCSD(T) also needs the same Hartree–Fock determinant in both bases. So under 100 eV it isn't given where a jump in the difference between their MP2 correlation energies suggests otherwise, as at about 0.2% of points. MP2 and CCSD(T) correlate the outer 37 of the 103 electrons, and are given only at distances where a gap still lies between those and the rest. In MP2 tests of four heavy pairs that freeze shallow shells, that raised the repulsion by up to 4% at 20 to 110 eV, and by up to 16% at a few eV.", "formulas": "ZBL, Kr–C and Molière aren't calculations of this pair. They're the general screened Coulomb formulas that simulators of sputtering and implantation use, with the last two on Firsov's screening length, as in SDTrimSP's manual (Mutzke et al., report IPP 2019-02).", "numerical_checks": "A sample of 89 pairs was searched again, about twice as widely. Atoms with open d shells are the hardest to search, and there is one such atom in 39 of those pairs, and two in 14. Of the sample's 1845 distances, the second search was over 0.05 eV lower at 5 (at worst by 0.08 eV, for Mg–La at 2.2 Å, or 4% of its energy of 2.11 eV), and the first at 4 (at worst by 0.12 eV, for Br–Zr at 2 Å, or 7.1% of its energy of -1.67 eV). At 24 test geometries of 12 pairs, a much finer grid, exact integrals on the same density, and dropping fewer nearly dependent functions each moved r²SCAN's repulsion by at most 0.004 eV, and at most 0.7%.", "lab_check": "This sort of pair hasn't been checked against measurements, which we have only for pairs of noble gases. Pairs of noble gases missed our check against 26 curves of 14 pairs, which were fitted to the scattering of fast beams between 1954 and 1974, and mostly come from one review (Leonas, Sov. Phys. Usp. 15, 266 (1973)). At the middles of those curves, from 0.4 to 78 eV, r²SCAN's closest approach is off by a mean 5.4% (the mark was 5%, the signed mean is +3.7% and the worst 13%), CCSD(T)'s by 5.4% and the ZBL formula's by 9.7%. In its changes between pairs, of a mean 0.61 Å, r²SCAN is off by 21% (the mark was a third), with the right sign in 219 of the 222 over 0.1 Å.", "doubts": ["All the methods lack spin–orbit coupling, which is strong in Hf. In rough tests of six pairs with W, Pt, Pb or Bi (smeared r²SCAN without spin, in the double-zeta basis), it raised the repulsion by 8 to 48% at 2 to 5 eV, and moved it by up to 5% near 35 eV, and by at most 0.6% over 200 eV. So the last few eV are probably too low, and the free atom's spin needn't be the real one's."], "free_atoms_in_r²SCAN": {"Ga": {"spin": 1, "highest_filled_level_eV": -3.18}, "Hf": {"spin": 2, "highest_filled_level_eV": -3.78}}, "energies_eV": [{"distance_Å": 0.35, "r²SCAN": 7838.1, "LDA": 7822.6, "PBE0": 7833.6, "ωB97M-V": 7838.3, "Hartree–Fock": 7834.6, "ZBL": 8680.9, "Kr–C": 7964.5, "Molière": 8987.2}, {"distance_Å": 0.4, "r²SCAN": 5279.6, "LDA": 5267.8, "PBE0": 5276.6, "ωB97M-V": 5280.4, "Hartree–Fock": 5277.0, "ZBL": 5993.5, "Kr–C": 5458.7, "Molière": 6441.3}, {"distance_Å": 0.45, "r²SCAN": 3688.9, "LDA": 3679.3, "PBE0": 3687.0, "ωB97M-V": 3690.3, "Hartree–Fock": 3688.4, "ZBL": 4254.6, "Kr–C": 3841.4, "Molière": 4715.8}, {"distance_Å": 0.5, "r²SCAN": 2647.5, "LDA": 2639.7, "PBE0": 2646.4, "ωB97M-V": 2649.2, "Hartree–Fock": 2648.0, "ZBL": 3089.1, "Kr–C": 2763.1, "Molière": 3507.0}, {"distance_Å": 0.6, "r²SCAN": 1415.5, "LDA": 1409.7, "PBE0": 1415.5, "ωB97M-V": 1417.9, "Hartree–Fock": 1418.8, "ZBL": 1716.1, "Kr–C": 1506.3, "Molière": 2005.0}, {"distance_Å": 0.7, "r²SCAN": 771.2, "LDA": 767.4, "PBE0": 771.6, "ωB97M-V": 773.3, "Hartree–Fock": 773.3, "ZBL": 1004.9, "Kr–C": 865.9, "Molière": 1182.1}, {"distance_Å": 0.8, "r²SCAN": 442.4, "LDA": 439.5, "PBE0": 443.0, "ωB97M-V": 444.2, "Hartree–Fock": 444.3, "ZBL": 612.0, "Kr–C": 517.3, "Molière": 712.1}, {"distance_Å": 0.9, "r²SCAN": 266.8, "LDA": 264.4, "PBE0": 267.5, "ωB97M-V": 268.5, "Hartree–Fock": 269.2, "MP2": 265.8, "CCSD(T)": 267.3, "ZBL": 384.4, "Kr–C": 317.8, "Molière": 435.9}, {"distance_Å": 1.0, "r²SCAN": 166.1, "LDA": 163.9, "PBE0": 167.0, "ωB97M-V": 167.7, "Hartree–Fock": 169.3, "MP2": 165.2, "CCSD(T)": 166.8, "ZBL": 247.7, "Kr–C": 199.4, "Molière": 270.2}, {"distance_Å": 1.1, "r²SCAN": 105.1, "LDA": 103.1, "PBE0": 105.9, "ωB97M-V": 106.6, "Hartree–Fock": 108.9, "MP2": 104.4, "CCSD(T)": 106.0, "ZBL": 163.3, "Kr–C": 127.0, "Molière": 169.2}, {"distance_Å": 1.2, "r²SCAN": 67.18, "LDA": 65.42, "PBE0": 68.01, "ωB97M-V": 68.55, "Hartree–Fock": 71.36, "MP2": 66.71, "CCSD(T)": 68.15, "ZBL": 109.8, "Kr–C": 81.87, "Molière": 106.8}, {"distance_Å": 1.3, "r²SCAN": 43.3, "LDA": 41.56, "PBE0": 44.02, "ωB97M-V": 44.41, "Hartree–Fock": 47.21, "MP2": 42.93, "CCSD(T)": 44.05, "ZBL": 75.22, "Kr–C": 53.27, "Molière": 67.9}, {"distance_Å": 1.4, "r²SCAN": 27.92, "LDA": 26.38, "PBE0": 28.58, "ωB97M-V": 28.94, "Hartree–Fock": 31.59, "MP2": 27.74, "CCSD(T)": 28.69, "ZBL": 52.38, "Kr–C": 34.92, "Molière": 43.42}, {"distance_Å": 1.5, "r²SCAN": 17.99, "LDA": 16.6, "PBE0": 18.59, "ωB97M-V": 18.93, "Hartree–Fock": 21.42, "MP2": 17.95, "CCSD(T)": 18.74, "ZBL": 37.03, "Kr–C": 23.03, "Molière": 27.91}, {"distance_Å": 1.6, "r²SCAN": 11.47, "LDA": 10.2, "PBE0": 12.0, "ωB97M-V": 12.35, "Hartree–Fock": 14.68, "MP2": 11.55, "CCSD(T)": 12.19, "ZBL": 26.55, "Kr–C": 15.26, "Molière": 18.02}, {"distance_Å": 1.8, "r²SCAN": 4.233, "LDA": 3.172, "PBE0": 4.649, "ωB97M-V": 5.012, "Hartree–Fock": 7.03, "MP2": 4.543, "CCSD(T)": 4.843, "ZBL": 14.14, "Kr–C": 6.79, "Molière": 7.6}, {"distance_Å": 2.0, "r²SCAN": 0.911, "LDA": -0.188, "PBE0": 1.159, "ωB97M-V": 1.389, "Hartree–Fock": 2.859, "MP2": 1.242, "CCSD(T)": 1.214, "ZBL": 7.828, "Kr–C": 3.06, "Molière": 3.244}, {"distance_Å": 2.2, "r²SCAN": -0.717, "LDA": -1.711, "PBE0": -0.676, "ωB97M-V": -0.403, "Hartree–Fock": 0.784, "MP2": -0.612, "CCSD(T)": -0.643, "ZBL": 4.467, "Kr–C": 1.394, "Molière": 1.399}, {"distance_Å": 2.4, "r²SCAN": -1.504, "LDA": -2.457, "PBE0": -1.532, "ωB97M-V": -1.23, "Hartree–Fock": -0.229, "MP2": -1.337, "CCSD(T)": -1.504, "ZBL": 2.608, "Kr–C": 0.64, "Molière": 0.608}], "closest_approach": {"about": "The turning point of a head-on collision with that energy in the centre-of-mass frame, by interpolating each method's energies.", "values": [{"energy_eV": 1, "distance_Å": {"r²SCAN": 1.992, "LDA": 1.91, "PBE0": 2.013, "ωB97M-V": 2.033, "Hartree–Fock": 2.173, "MP2": 2.02, "CCSD(T)": 2.017, "ZBL": 2.772, "Kr–C": 2.285, "Molière": 2.28}, "formulas'_errors_in_%_of_r²SCAN's_distance": {"ZBL": 39.1, "Kr–C": 14.7, "Molière": 14.5}, "of_the_methods_but_Hartree–Fock": {"spread_in_%_of_r²SCAN's_distance": 6.2, "against_ZBL": "all stop the atoms closer together"}}, {"energy_eV": 3, "distance_Å": {"r²SCAN": 1.858, "LDA": 1.807, "PBE0": 1.878, "ωB97M-V": 1.894, "Hartree–Fock": 1.991, "MP2": 1.878, "CCSD(T)": 1.885, "ZBL": 2.347, "Kr–C": 2.005, "Molière": 2.019}, "formulas'_errors_in_%_of_r²SCAN's_distance": {"ZBL": 26.3, "Kr–C": 7.9, "Molière": 8.6}, "of_the_methods_but_Hartree–Fock": {"spread_in_%_of_r²SCAN's_distance": 4.6, "against_ZBL": "all stop the atoms closer together"}}, {"energy_eV": 10, "distance_Å": {"r²SCAN": 1.63, "LDA": 1.604, "PBE0": 1.641, "ωB97M-V": 1.649, "Hartree–Fock": 1.706, "MP2": 1.632, "CCSD(T)": 1.645, "ZBL": 1.916, "Kr–C": 1.704, "Molière": 1.736}, "formulas'_errors_in_%_of_r²SCAN's_distance": {"ZBL": 17.6, "Kr–C": 4.6, "Molière": 6.5}, "of_the_methods_but_Hartree–Fock": {"spread_in_%_of_r²SCAN's_distance": 2.8, "against_ZBL": "all stop the atoms closer together"}}, {"energy_eV": 30, "distance_Å": {"r²SCAN": 1.384, "LDA": 1.372, "PBE0": 1.389, "ωB97M-V": 1.392, "Hartree–Fock": 1.413, "MP2": 1.382, "CCSD(T)": 1.39, "ZBL": 1.563, "Kr–C": 1.436, "Molière": 1.484}, "formulas'_errors_in_%_of_r²SCAN's_distance": {"ZBL": 13.0, "Kr–C": 3.8, "Molière": 7.2}, "of_the_methods_but_Hartree–Fock": {"spread_in_%_of_r²SCAN's_distance": 1.4, "against_ZBL": "all stop the atoms closer together"}}, {"energy_eV": 100, "distance_Å": {"r²SCAN": 1.111, "LDA": 1.107, "PBE0": 1.113, "ωB97M-V": 1.114, "Hartree–Fock": 1.12, "MP2": 1.11, "CCSD(T)": 1.113, "ZBL": 1.224, "Kr–C": 1.154, "Molière": 1.214}, "formulas'_errors_in_%_of_r²SCAN's_distance": {"ZBL": 10.2, "Kr–C": 3.9, "Molière": 9.3}, "of_the_methods_but_Hartree–Fock": {"spread_in_%_of_r²SCAN's_distance": 0.7, "against_ZBL": "all stop the atoms closer together"}}, {"energy_eV": 300, "distance_Å": {"r²SCAN": 0.876, "LDA": 0.874, "PBE0": 0.877, "ωB97M-V": 0.877, "Hartree–Fock": 0.878, "ZBL": 0.956, "Kr–C": 0.912, "Molière": 0.978}, "formulas'_errors_in_%_of_r²SCAN's_distance": {"ZBL": 9.1, "Kr–C": 4.1, "Molière": 11.6}, "of_the_methods_but_Hartree–Fock": {"spread_in_%_of_r²SCAN's_distance": 0.3, "against_ZBL": "all stop the atoms closer together"}}, {"energy_eV": 1000, "distance_Å": {"r²SCAN": 0.656, "LDA": 0.656, "PBE0": 0.656, "ωB97M-V": 0.657, "Hartree–Fock": 0.657, "ZBL": 0.701, "Kr–C": 0.673, "Molière": 0.733}, "formulas'_errors_in_%_of_r²SCAN's_distance": {"ZBL": 6.8, "Kr–C": 2.6, "Molière": 11.6}, "of_the_methods_but_Hartree–Fock": {"spread_in_%_of_r²SCAN's_distance": 0.2, "against_ZBL": "all stop the atoms closer together"}}, {"energy_eV": 3000, "distance_Å": {"r²SCAN": 0.4809, "LDA": 0.4805, "PBE0": 0.4808, "ωB97M-V": 0.481, "Hartree–Fock": 0.4809, "ZBL": 0.505, "Kr–C": 0.4872, "Molière": 0.527}, "formulas'_errors_in_%_of_r²SCAN's_distance": {"ZBL": 5.0, "Kr–C": 1.3, "Molière": 9.6}, "of_the_methods_but_Hartree–Fock": {"spread_in_%_of_r²SCAN's_distance": 0.1, "against_ZBL": "all stop the atoms closer together"}}]}, "momentum_transfer_cross_section": {"about": "The classical scattering integral of 1 − cos θ over the impact area, at that energy in the centre-of-mass frame, by our own quadrature. A calculated curve counts only where it's positive, so the pair's attraction is left out. The nuclear stopping is the energy that the moving atom loses to one at rest, integrated over the impact area, and so is that area times half its loss in a head-on collision. It's for the elements' mean masses, and leaves out electronic stopping.", "values": [{"energy_eV": 100, "area_Å²": {"r²SCAN": 4.46, "LDA": 4.42, "PBE0": 4.48, "ωB97M-V": 4.49, "Hartree–Fock": 4.56, "MP2": 4.44, "CCSD(T)": 4.48, "ZBL": 5.44, "Kr–C": 4.78, "Molière": 5.22}, "formulas'_errors_in_%_of_r²SCAN's_area": {"ZBL": 22.0, "Kr–C": 7.1, "Molière": 17.0}, "nuclear_stopping": {"Ga on Hf": {"energy_in_the_laboratory_eV": 139, "eV_Å²": {"r²SCAN": 251.0, "ZBL": 306.0}}, "Hf on Ga": {"energy_in_the_laboratory_eV": 356, "eV_Å²": {"r²SCAN": 642.0, "ZBL": 783.0}}}}, {"energy_eV": 300, "area_Å²": {"r²SCAN": 2.84, "LDA": 2.83, "PBE0": 2.85, "ωB97M-V": 2.85, "Hartree–Fock": 2.85, "ZBL": 3.39, "Kr–C": 3.07, "Molière": 3.48}, "formulas'_errors_in_%_of_r²SCAN's_area": {"ZBL": 19.1, "Kr–C": 8.0, "Molière": 22.4}, "nuclear_stopping": {"Ga on Hf": {"energy_in_the_laboratory_eV": 417, "eV_Å²": {"r²SCAN": 479.0, "ZBL": 571.0}}, "Hf on Ga": {"energy_in_the_laboratory_eV": 1068, "eV_Å²": {"r²SCAN": 1230.0, "ZBL": 1460.0}}}}, {"energy_eV": 1000, "area_Å²": {"r²SCAN": 1.62, "LDA": 1.62, "PBE0": 1.62, "ωB97M-V": 1.62, "Hartree–Fock": 1.62, "ZBL": 1.88, "Kr–C": 1.73, "Molière": 2.04}, "formulas'_errors_in_%_of_r²SCAN's_area": {"ZBL": 16.2, "Kr–C": 7.0, "Molière": 25.7}, "nuclear_stopping": {"Ga on Hf": {"energy_in_the_laboratory_eV": 1391, "eV_Å²": {"r²SCAN": 910.0, "ZBL": 1060.0}}, "Hf on Ga": {"energy_in_the_laboratory_eV": 3560, "eV_Å²": {"r²SCAN": 2330.0, "ZBL": 2710.0}}}}, {"energy_eV": 3000, "area_Å²": {"r²SCAN": 0.912, "LDA": 0.91, "PBE0": 0.912, "ωB97M-V": 0.912, "Hartree–Fock": 0.912, "ZBL": 1.02, "Kr–C": 0.943, "Molière": 1.12}, "formulas'_errors_in_%_of_r²SCAN's_area": {"ZBL": 11.3, "Kr–C": 3.4, "Molière": 22.5}, "nuclear_stopping": {"Ga on Hf": {"energy_in_the_laboratory_eV": 4172, "eV_Å²": {"r²SCAN": 1540.0, "ZBL": 1710.0}}, "Hf on Ga": {"energy_in_the_laboratory_eV": 10680, "eV_Å²": {"r²SCAN": 3930.0, "ZBL": 4380.0}}}}]}, "electronic_states": {"about": "In r²SCAN. The screening is the energy as a share of the bare nuclei's repulsion. The spin is the excess of electrons with one spin over those with the other, or 2S. Where S² is well over S(S + 1), the determinant mixes several spin states, and its spin needn't be the true ground state's. Other methods' spins are given where their lowest configuration's differs. A dipole is positive if the second atom's end is. The next configuration's energy is over the lowest's, and is given only where one that was run lies within 1 eV. It has to differ in its numbers of σ, π, δ or φ electrons, or of doubly filled orbitals.", "values": [{"distance_Å": 0.35, "screening": 0.0854, "electrons": "37 σ, 42 π, 20 δ, 4 φ", "spin": 3, "S²": 3.76, "highest_filled_level_eV": -5.99, "dipole_D": 0.11, "starts_tried": 10}, {"distance_Å": 0.4, "screening": 0.0657, "electrons": "36 σ, 43 π, 20 δ, 4 φ", "spin": 1, "S²": 0.76, "highest_filled_level_eV": -6.06, "dipole_D": 2.16, "spin_in_other_methods": {"Hartree–Fock": 3}, "starts_tried": 8}, {"distance_Å": 0.45, "screening": 0.0516, "electrons": "36 σ, 43 π, 20 δ, 4 φ", "spin": 1, "S²": 0.75, "highest_filled_level_eV": -5.62, "dipole_D": 2.24, "starts_tried": 13}, {"distance_Å": 0.5, "screening": 0.0412, "electrons": "36 σ, 43 π, 20 δ, 4 φ", "spin": 1, "S²": 0.76, "highest_filled_level_eV": -4.92, "dipole_D": 2.44, "starts_tried": 14}, {"distance_Å": 0.6, "screening": 0.0264, "electrons": "37 σ, 42 π, 20 δ, 4 φ", "spin": 3, "S²": 3.76, "highest_filled_level_eV": -4.18, "dipole_D": 3.1, "next_configuration_eV": 0.65, "starts_tried": 20}, {"distance_Å": 0.7, "screening": 0.0168, "electrons": "38 σ, 42 π, 19 δ, 4 φ", "spin": 3, "S²": 3.76, "highest_filled_level_eV": -4.1, "dipole_D": 4.06, "next_configuration_eV": 0.52, "starts_tried": 21}, {"distance_Å": 0.8, "screening": 0.011, "electrons": "38 σ, 43 π, 18 δ, 4 φ", "spin": 3, "S²": 3.76, "highest_filled_level_eV": -3.86, "dipole_D": 4.82, "spin_in_other_methods": {"Hartree–Fock": 5}, "next_configuration_eV": 0.42, "starts_tried": 28}, {"distance_Å": 0.9, "screening": 0.00747, "electrons": "38 σ, 43 π, 18 δ, 4 φ", "spin": 3, "S²": 3.77, "highest_filled_level_eV": -3.85, "dipole_D": 4.83, "spin_in_other_methods": {"Hartree–Fock": 5, "MP2": 1, "CCSD(T)": 1}, "next_configuration_eV": 0.31, "starts_tried": 24}, {"distance_Å": 1.0, "screening": 0.00517, "electrons": "38 σ, 44 π, 17 δ, 4 φ", "spin": 1, "S²": 0.76, "highest_filled_level_eV": -4.26, "dipole_D": 5.64, "spin_in_other_methods": {"Hartree–Fock": 5}, "next_configuration_eV": 0.2, "starts_tried": 20}, {"distance_Å": 1.1, "screening": 0.0036, "electrons": "38 σ, 44 π, 17 δ, 4 φ", "spin": 1, "S²": 0.76, "highest_filled_level_eV": -4.09, "dipole_D": 5.55, "spin_in_other_methods": {"Hartree–Fock": 5}, "next_configuration_eV": 0.43, "starts_tried": 16}, {"distance_Å": 1.2, "screening": 0.00251, "electrons": "38 σ, 44 π, 17 δ, 4 φ", "spin": 1, "S²": 0.77, "highest_filled_level_eV": -3.73, "dipole_D": 5.38, "spin_in_other_methods": {"Hartree–Fock": 5}, "next_configuration_eV": 0.27, "starts_tried": 19}, {"distance_Å": 1.3, "screening": 0.00175, "electrons": "39 σ, 44 π, 16 δ, 4 φ", "spin": 1, "S²": 0.77, "highest_filled_level_eV": -4.29, "dipole_D": 2.87, "next_configuration_eV": 0.14, "starts_tried": 18}, {"distance_Å": 1.4, "screening": 0.00122, "electrons": "39 σ, 44 π, 16 δ, 4 φ", "spin": 1, "S²": 0.78, "highest_filled_level_eV": -4.31, "dipole_D": 2.8, "next_configuration_eV": 0.5, "starts_tried": 15}, {"distance_Å": 1.5, "screening": 0.00084, "electrons": "39 σ, 44 π, 16 δ, 4 φ", "spin": 1, "S²": 0.78, "highest_filled_level_eV": -4.35, "dipole_D": 2.7, "next_configuration_eV": 0.72, "starts_tried": 15}, {"distance_Å": 1.6, "screening": 0.000571, "electrons": "39 σ, 44 π, 16 δ, 4 φ", "spin": 1, "S²": 0.79, "highest_filled_level_eV": -4.4, "dipole_D": 2.57, "next_configuration_eV": 0.74, "starts_tried": 16}, {"distance_Å": 1.8, "screening": 0.000237, "electrons": "39 σ, 44 π, 16 δ, 4 φ", "spin": 1, "S²": 0.81, "highest_filled_level_eV": -4.27, "dipole_D": 2.38, "next_configuration_eV": 0.28, "starts_tried": 23}, {"distance_Å": 2.0, "screening": 5.67e-05, "electrons": "40 σ, 43 π, 16 δ, 4 φ", "spin": 1, "S²": 1.25, "highest_filled_level_eV": -4.45, "dipole_D": 0.95, "spin_in_other_methods": {"Hartree–Fock": 5, "MP2": 3}, "next_configuration_eV": 0.13, "starts_tried": 27}, {"distance_Å": 2.2, "screening": -4.9e-05, "electrons": "40 σ, 43 π, 16 δ, 4 φ", "spin": 1, "S²": 1.11, "highest_filled_level_eV": -4.13, "dipole_D": 1.15, "spin_in_other_methods": {"PBE0": 3, "ωB97M-V": 3, "Hartree–Fock": 5, "MP2": 3, "CCSD(T)": 3}, "next_configuration_eV": 0.01, "starts_tried": 21}, {"distance_Å": 2.4, "screening": -0.000112, "electrons": "41 σ, 42 π, 16 δ, 4 φ", "spin": 3, "S²": 3.8, "highest_filled_level_eV": -4.13, "dipole_D": 1.41, "next_configuration_eV": 0.03, "starts_tried": 19}]}, "convergence_with_the_basis": [{"distance_Å": 0.5, "r²SCAN_eV": {"double_zeta": 2681.4, "triple_zeta": 2647.5, "quadruple_zeta": 2641.5}, "triple_over_quadruple_in_%": 0.2}, {"distance_Å": 0.9, "r²SCAN_eV": {"double_zeta": 270.5, "triple_zeta": 266.8, "quadruple_zeta": 265.7}, "triple_over_quadruple_in_%": 0.4}, {"distance_Å": 1.4, "r²SCAN_eV": {"double_zeta": 28.01, "triple_zeta": 27.92, "quadruple_zeta": 27.65}, "triple_over_quadruple_in_%": 1.0}, {"distance_Å": 1.8, "r²SCAN_eV": {"double_zeta": 4.201, "triple_zeta": 4.233, "quadruple_zeta": 4.196}, "triple_over_quadruple_in_%": 0.9}], "against_VASP": {"about": "How close VASP's PAW files can come. These are other runs than those above: r²SCAN without spin and with Fermi smearing of 0.3 eV, for the pair and its atoms, so that both codes treat spin and occupations alike. The values are free energies. VASP had its PBE-made files, a cubic box of 11 Å and the stated cutoff. Its error is against PySCF with all electrons, and includes those of its frozen cores, its overlapping spheres, its cutoff and its box, and that of PySCF's basis. The box's reached 3.5% in tests with Cs, at 3 eV. VASP's error is given as a percentage only where the all-electron repulsion is over 3 eV. A null is a run that didn't converge or finish, as VASP's may not where its spheres overlap far.", "values": [{"distance_Å": 1.0, "all_electrons_eV": 166.0, "VASP_eV": {"Ga and Hf at 400 eV": 46.51, "Ga_d and Hf_pv at 400 eV": 170.2, "Ga_sv_GW and Hf_sv_GW at 900 eV": 180.9}, "error_in_%": {"Ga and Hf at 400 eV": -72.0, "Ga_d and Hf_pv at 400 eV": 2.5, "Ga_sv_GW and Hf_sv_GW at 900 eV": 8.9}}, {"distance_Å": 1.1, "all_electrons_eV": 104.9, "VASP_eV": {"Ga and Hf at 400 eV": 36.03, "Ga_d and Hf_pv at 400 eV": 108.6, "Ga_sv_GW and Hf_sv_GW at 900 eV": 109.5}, "error_in_%": {"Ga and Hf at 400 eV": -65.7, "Ga_d and Hf_pv at 400 eV": 3.5, "Ga_sv_GW and Hf_sv_GW at 900 eV": 4.4}}, {"distance_Å": 1.2, "all_electrons_eV": 66.93, "VASP_eV": {"Ga and Hf at 400 eV": 27.88, "Ga_d and Hf_pv at 400 eV": 69.19, "Ga_sv_GW and Hf_sv_GW at 900 eV": 67.56}, "error_in_%": {"Ga and Hf at 400 eV": -58.3, "Ga_d and Hf_pv at 400 eV": 3.4, "Ga_sv_GW and Hf_sv_GW at 900 eV": 0.9}}, {"distance_Å": 1.3, "all_electrons_eV": 43.0, "VASP_eV": {"Ga and Hf at 400 eV": 21.38, "Ga_d and Hf_pv at 400 eV": 43.97, "Ga_sv_GW and Hf_sv_GW at 900 eV": 42.57}, "error_in_%": {"Ga and Hf at 400 eV": -50.3, "Ga_d and Hf_pv at 400 eV": 2.3, "Ga_sv_GW and Hf_sv_GW at 900 eV": -1.0}}, {"distance_Å": 1.4, "all_electrons_eV": 27.74, "VASP_eV": {"Ga and Hf at 400 eV": 16.08, "Ga_d and Hf_pv at 400 eV": 27.88, "Ga_sv_GW and Hf_sv_GW at 900 eV": 27.23}, "error_in_%": {"Ga and Hf at 400 eV": -42.0, "Ga_d and Hf_pv at 400 eV": 0.5, "Ga_sv_GW and Hf_sv_GW at 900 eV": -1.8}}, {"distance_Å": 1.5, "all_electrons_eV": 17.86, "VASP_eV": {"Ga and Hf at 400 eV": 11.74, "Ga_d and Hf_pv at 400 eV": 17.62, "Ga_sv_GW and Hf_sv_GW at 900 eV": 17.49}, "error_in_%": {"Ga and Hf at 400 eV": -34.3, "Ga_d and Hf_pv at 400 eV": -1.3, "Ga_sv_GW and Hf_sv_GW at 900 eV": -2.1}}, {"distance_Å": 1.6, "all_electrons_eV": 11.34, "VASP_eV": {"Ga and Hf at 400 eV": 8.184, "Ga_d and Hf_pv at 400 eV": 11.04, "Ga_sv_GW and Hf_sv_GW at 900 eV": 11.1}, "error_in_%": {"Ga and Hf at 400 eV": -27.9, "Ga_d and Hf_pv at 400 eV": -2.7, "Ga_sv_GW and Hf_sv_GW at 900 eV": -2.2}}, {"distance_Å": 1.8, "all_electrons_eV": 4.014, "VASP_eV": {"Ga and Hf at 400 eV": 3.128, "Ga_d and Hf_pv at 400 eV": 3.868, "Ga_sv_GW and Hf_sv_GW at 900 eV": 3.881}, "error_in_%": {"Ga and Hf at 400 eV": -22.1, "Ga_d and Hf_pv at 400 eV": -3.6, "Ga_sv_GW and Hf_sv_GW at 900 eV": -3.3}}, {"distance_Å": 2.0, "all_electrons_eV": 0.595, "VASP_eV": {"Ga and Hf at 400 eV": 0.32, "Ga_d and Hf_pv at 400 eV": 0.555, "Ga_sv_GW and Hf_sv_GW at 900 eV": 0.528}}, {"distance_Å": 2.2, "all_electrons_eV": -0.99, "VASP_eV": {"Ga and Hf at 400 eV": -1.068, "Ga_d and Hf_pv at 400 eV": -0.999, "Ga_sv_GW and Hf_sv_GW at 900 eV": -1.014}}, {"distance_Å": 2.4, "all_electrons_eV": -1.64, "VASP_eV": {"Ga and Hf at 400 eV": -1.649, "Ga_d and Hf_pv at 400 eV": -1.631, "Ga_sv_GW and Hf_sv_GW at 900 eV": -1.636}}]}, "run_times": ["a free atom's levels in PySCF, in r²SCAN and then Hartree–Fock, to choose its frozen core, 2 runs (1 atoms): 3 to 20 s each on 16 vCPUs (AMD EPYC).", "all-electron runs of a free atom in PySCF: a search of its configurations in r²SCAN, and then LDA, PBE0, ωB97M-V, Hartree–Fock, MP2 and CCSD(T), 2 runs (1 atoms): 23 to 657 s each on 16 vCPUs (AMD EPYC).", "all-electron runs of the pair at each distance in PySCF: a search of its configurations in r²SCAN, and then LDA, PBE0, ωB97M-V, Hartree–Fock, MP2 and CCSD(T) (2 atoms): 11,018 s on 32 vCPUs (AMD EPYC).", "a search of the pair's configurations, in all-electron Hartree–Fock in PySCF (2 atoms): 4,787 s on 32 vCPUs (AMD EPYC).", "all-electron runs of a free atom in PySCF, from each high-spin filling of its s and d orbitals: r²SCAN, LDA, PBE0, ωB97M-V, Hartree–Fock, MP2 and CCSD(T) (1 atoms): 282 s on 16 vCPUs (AMD EPYC).", "all-electron r²SCAN single points without spin in PySCF, of the pair and its atoms (2 atoms): 221 s on 16 vCPUs (AMD EPYC)."]}